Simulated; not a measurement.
{"formula": "Ba3GaSb3", "space_group": "Pnma", "property": "Bader charges", "method": {"name": "r²SCAN+rVV10, with Bader's analysis of the density", "program": "our DFT code", "known_error": "In our tests on over 100 crystals, our DFT code's and VASP's mean charges of an element differed by 0.01 e in the median, and by about 0.3 e at most, in perchlorates, where our DFT code's match a calculation with all the electrons."}, "notes": ["Sites are numbered by element in the order of the structure's list, and are given only where an element's atoms differ by 0.05 e or more.", "A Bader charge is not an oxidation state: in a salt it's usually smaller, and in an alloy it also counts how the atoms share the space.", "Our own script averages the atoms' charges, and gives any maximum of the density on a bond between two like atoms of a non-metal or metalloid to those atoms.", "The values leave out spin–orbit coupling.", "The remaining notes are on the crystal's structure and ground state.", "Without spin–orbit coupling, a narrow gap in r²SCAN+rVV10 of a compound of Sb, Te, Hg or Tl can be too wide as well as too narrow.", "With spin–orbit coupling a gap in r²SCAN+rVV10 is usually too narrow, so it needn't be nearer the real one than the gap without."], "caution": "The crystal's structure or ground state is in some doubt; see the notes after the results.", "values": {"mean_charges_e": {"Ba": 1.32, "Ga": 0.15, "Sb": -1.37}, "charges_of_unlike_sites_e": {"Sb1": -1.19, "Sb2": -1.2, "Sb3": -1.45, "Sb4": -1.45}, "mean_basin_volumes_Å3": {"Ba": 31.0, "Ga": 18.9, "Sb": 52.0}}, "structure": {"cell": {"a": 14.139, "b": 21.175, "c": 7.158}, "sites": [["Ba", "4c", 0.0165, 0.25, 0.176], ["Ba", "4c", 0.2346, 0.25, 0.6995], ["Ba", "8d", 0.0094, 0.0768, 0.7708], ["Ba", "8d", 0.2378, 0.0768, 0.3048], ["Ga", "8d", 0.1264, 0.6634, 0.5153], ["Sb", "4c", 0.2681, 0.25, 0.209], ["Sb", "4c", 0.4809, 0.25, 0.8195], ["Sb", "8d", 0.0126, 0.5897, 0.7304], ["Sb", "8d", 0.241, 0.5898, 0.3014]], "relaxed_in": "r²SCAN+rVV10", "starting_structure": "a calculated one from the Materials Project"}, "ground_state": {"method": "r²SCAN+rVV10", "program": "our DFT code", "energy_above_hull_meV_per_atom": 0, "magnetic_order": "none"}, "notes_on_the_results": {"notes": ["The remaining notes are on the crystal's structure and ground state.", "The ground state's band edges weren't searched for again with spin–orbit coupling, so its gap with that may be too wide."]}, "run_times": {"this_property": ["Our DFT code, r²SCAN+rVV10 single point with Bader charges (56 atoms, 30 k-points): 2.5 min on 16 vCPUs (AMD EPYC)."]}}